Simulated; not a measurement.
{"formula": "Ta0.5Mn0.5B2", "space_group": "P6/mmm", "property": "random alloy", "of": {"alloy": "Ta1-xMnxB2", "x": 0.5}, "method": {"name": "r²SCAN on a special quasirandom cell of 60 atoms, at 0 K and without the entropy of mixing", "program": "The DFT code, and icet 4.0 for the arrangement", "known_error": "We have no test on such alloys, and in our tests on eight alloys of two metals, the mixing energy missed the measured or fitted one by 17 meV per atom on average, and by 48 in Cu–Au."}, "notes": ["In our tests on metals, r²SCAN made strong magnets' moments 14% too large on average, and gave moments to many that have no magnetic order, which can also shift a mixing energy.", "The distances are means over each shared site's 12 nearest atoms."], "caution": "Some of these results are doubtful; see the notes after them.", "structure": {"cell": {"a": 3.039, "c": 3.289}, "sites": [[{"Ta": 0.5, "Mn": 0.5}, "1a", 0, 0, 0], ["B", "2d", "1/3", "2/3", 0.5]], "relaxed_in": "r²SCAN", "starting_structure": "one between the relaxed TaB2 and MnB2, both begun in the structure of TaB2, which is a measured one from the Crystallography Open Database"}, "values": {"mixing_energy_meV_per_atom": 10.3, "interaction_parameter_eV_per_shared_site": 0.124, "formation_energy_eV_per_atom": -0.498, "net_spin_moment_μB_per_atom": null, "mean_sizes_of_spin_moments_in_atomic_spheres_μB": {"Mn": 3.29}, "density_g_per_cm3": 8.81, "volume_Å3_per_atom": 8.77, "volume_above_vegards_law_percent": 3.4, "mean_nearest_neighbour_distances_Å": {"Ta–B": 2.42, "Mn–B": 2.39}}, "ground_state": {"method": "r²SCAN", "program": "dft", "energy_above_hull_meV_per_atom": 69}, "notes_on_the_results": {"notes": ["Among measured and predicted phases the hull is of Ta5B12 (R-3m), MnB (Pnma) and MnB4 (Pnnm), and lies 59 meV per atom below the end members in this structure, from which the mixing energy is taken.", "The mixing energy takes the end members on the cell's own k-points, and would be 10.3 meV per atom with them on their usual meshes. In our tests on small cells of metals, the k-points left errors of up to 4 meV per atom in the mixing energy.", "The cell's spins were started in the antiferromagnetic order that was found for MnB2. No other start was tried, so a lower state may exist, and a real alloy's spins may be disordered. The mixing energy is taken from each end member's own lowest state, which for TaB2 has no moments.", "The cell's net moment of 0.08 μB per atom doesn't count as a value, since it depends on how this one arrangement shares the atoms between the two directions of spin.", "The structure is the supercell's average, in TaB2's symmetry, and the atoms lie up to 0.09 Å from its sites. A learned potential took the relaxation's first steps, and DFT finished it.", "The formation energy is relative to antiferromagnetic δ-Mn (lower in r²SCAN than its usual form), bcc Ta and α-rhombohedral B.", "Another structure of this formula, one from OQMD in space group P6/mmm, lies 19 meV per atom below the crystal. That structure has a formation energy of −0.516 eV per atom and 8.5 Å³ per atom, and is listed with 6 atoms in its primitive cell. On its own mesh of k-points, that structure's gap is zero in r²SCAN."]}, "run_times": {"this_property": ["r²SCAN single point, 4 runs (3 atoms): from 3 s (448 k-points, spin-polarised) to 4 s (1,584 k-points, spin-polarised, light settings) on 4 vCPUs (Intel Xeon 6975P-C), summing to 13 s.", "r²SCAN relaxation (3 atoms, 1,584 k-points, 5 steps): 4 s on 4 vCPUs (Intel Xeon 6975P-C).", "r²SCAN relaxation (3 atoms, 8,820 k-points, 6 steps): 3 s on one H100 GPU.", "r²SCAN single point with band energies (3 atoms, 2,028 k-points, bands at 540 k-points): 5 s on 4 vCPUs (Intel Xeon 6975P-C).", "r²SCAN single point with density of states (3 atoms, 6,137 k-points): 4 s on 4 vCPUs (AMD EPYC 9R05).", "r²SCAN+SOC single point with density of states (3 atoms, 6,137 k-points): 3 s on one H100 GPU.", "The learned potential PET-OMat, first guess at the structure, which DFT may not use (3 atoms): 10 s on 4 vCPUs (AMD EPYC).", "r²SCAN single point, 13 runs: from 4 s (3 atoms, 12×12×12 k-mesh, light settings) to 28 s (3 atoms, 3,600 k-points) on 4 vCPUs (AMD EPYC), summing to 2.0 min.", "r²SCAN single point, 2 runs (spin-polarised): 19 s (6 atoms, 1,800 k-points) and 3.2 min (60 atoms, 180 k-points) on 16 vCPUs (AMD EPYC).", "r²SCAN relaxation, 4 runs (spin-polarised): from 6 s (3 atoms, 9×9×9 k-mesh, 5 steps) to 11 s (3 atoms, 1,911 k-points, 9 steps) on 4 vCPUs (AMD EPYC), summing to 35 s.", "r²SCAN relaxation, 4 runs (spin-polarised): from 7 s (6 atoms, 800 k-points, 7 steps) to 3.9 min (60 atoms, 100 k-points, 5 steps) on 16 vCPUs (AMD EPYC), summing to 4.4 min.", "r²SCAN single point with band energies, 2 runs (6 atoms, 2,048 k-points, spin-polarised): 7 s (bands at 330 k-points) and 10 s (bands at 1,046 k-points) on 16 vCPUs (AMD EPYC).", "r²SCAN single point with band energies, 2 runs (6 atoms, 2,048 k-points, spin-polarised): 8 s (bands at 38 k-points) and 8 s (bands at 40 k-points) on 4 vCPUs (AMD EPYC).", "The learned potential PET-OMat, relaxations of the shaken end members, with the choice of their supercell (60 atoms): 27 s on 4 vCPUs (AMD EPYC).", "icet and the learned potential PET-OMat, search for a special quasirandom structure, and its relaxation to start DFT from (60 atoms): 33 s on 4 vCPUs (AMD EPYC).", "Together these used 2.5 vCPU-hours and 6 s of an H100.", "Of these, the runs added for a random alloy's supercell (methods run: r²SCAN, a learned potential) used 2.5 vCPU-hours and 3 s of an H100.", "A calculation may also rest on runs that weren't added for it.", "Its runs, timed or not, include those on its pure end members."]}}